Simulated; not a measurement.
{"formula": "Ba2MnIrO6", "space_group": "Fm-3m", "property": "lattice thermal conductivity", "of": {"temperature_K": 300}, "method": {"name": "the phonons' Boltzmann equation with three-phonon, four-phonon and isotope scattering but none by spins, and wave-like tunnelling between branches, on forces from r²SCAN+U", "program": "The DFT code, phono3py 4.13 and FourPhonon 1.3, with our own scripts for the force constants", "known_error": "In our test of r²SCAN near 300 K on 7 crystals with such strongly damped phonons, it was typically a factor of 1.4 from the measured value, and mostly too low. None of those was a metal or a magnet, or held hydrogen."}, "notes": ["The crystal is taken as perfectly ordered, and any mixing of its elements on one kind of site, as in a solid solution, would usually lower the conductivity, and greatly if their masses differ widely.", "The conductivity is a mean over directions, for the perfect lattice as it is at 0 K, whether or not that survives to this temperature.", "The force constants were fitted to the forces in 52 randomly displaced supercells, without the long-range forces of Born charges, for which the crystal's gap in r²SCAN+U is too narrow.", "The forces are those of the ferrimagnetic state that was calculated, at 0 K. Heat that the spins carry is left out, and so is their scattering of phonons. That scattering would lower the lattice's part, above all where the spins are disordered. In our test at 300 K, MnF₂, MnO and MnTe, and NiO and Fe₂O₃ with a U, came out at 0.7 to 1.4 times their measured conductivities, but Cr₂O₃ at 3.4 times.", "The strongest bonds set the cubic forces' share, which says little of a loosely held atom.", "The carriers' medians are weighted by the heat that each mode carries, and that of the free path needn't be the product of the other two. These medians follow whichever modes still carry the heat, so more scattering can raise them.", "Branches are counted from the lowest at each wavevector.", "The phonons' mesh has 729 wavevectors, and a listed mode's share of the heat is that of all its equivalent wavevectors together. The modes nearest Γ also stand for the longer waves that the mesh misses, so their shares, and those of the lowest frequencies, depend on the mesh.", "Tunnelling between branches is in the conductivity, and is left out of the shares of the heat and of the medians.", "The heat capacity and the diffusivity too are the vibrations' alone.", "Wavevectors q are in the reciprocal axes of the conventional cell.", "The values leave out spin–orbit coupling.", "The remaining notes are on the crystal's structure and ground state.", "With spin–orbit coupling a gap in r²SCAN+U is usually too narrow, so it needn't be nearer the real one than the gap without.", "The magnetic orders were compared without spin–orbit coupling, which is strong on Ir, and can change which is lowest.", "r²SCAN+U can choose the wrong magnetic order, or give one to a crystal that really has none."], "caution": "Some of these results are doubtful; see the notes after them.", "values": {"conductivity_W_per_m_K": 3.1, "isotopically_pure_conductivity_W_per_m_K": 3.1, "conductivity_in_100_nm_grains_W_per_m_K": 2.6, "frequency_below_which_heat_is_carried_in_100_nm_grains_cm-1": {"50%": 75, "90%": 229}, "percent_of_heat_by_the_lowest_three_branches_in_100_nm_grains": 63, "lattice_thermal_diffusivity_mm2_per_s": 1.2, "isochoric_heat_capacity_MJ_per_m3_K": 2.57, "heat_carriers": {"median_free_path_nm": 12, "median_speed_km_per_s": 2.7, "median_lifetime_ps": 5.0, "percent_of_heat_capacity_that_carries_half_the_heat": 1.4}, "frequency_below_which_heat_is_carried_cm-1": {"50%": 73, "90%": 195}, "percent_of_heat_by_frequency_cm-1": {"0 to 50": 34, "50 to 100": 36, "100 to 150": 13, "150 to 200": 8, "200 to 250": 2, "250 to 300": 1, "300 to 350": 2, "over 350": 5}, "percent_of_heat_by_branch": {"1": 19, "2": 21, "3": 28, "4": 1, "5": 2, "6": 1, "7 to 30": 27}, "modes_that_carry_the_most_heat": [{"branch": 3, "at": "q = (1/9, 1/9, 1/9)", "equivalent_wavevectors": 8, "frequency_cm-1": 42, "speed_km_per_s": 5.2, "lifetime_ps": 15, "percent_of_heat": 8.8}, {"branch": 3, "at": "q = (1/3, 1/9, 1/9)", "equivalent_wavevectors": 24, "frequency_cm-1": 74, "speed_km_per_s": 4.4, "lifetime_ps": 6.3, "percent_of_heat": 5.7}, {"branch": 3, "at": "q = (2/9, 2/9, 0)", "equivalent_wavevectors": 12, "frequency_cm-1": 65, "speed_km_per_s": 4.6, "lifetime_ps": 7.4, "percent_of_heat": 4.0}, {"branch": 3, "at": "q = (2/9, 0, 0)", "equivalent_wavevectors": 6, "frequency_cm-1": 44, "speed_km_per_s": 4.7, "lifetime_ps": 10.0, "percent_of_heat": 3.4}, {"branch": 1, "at": "q = (2/9, 0, 0)", "equivalent_wavevectors": 6, "frequency_cm-1": 29, "speed_km_per_s": 3.1, "lifetime_ps": 20, "percent_of_heat": 2.9}, {"branch": 2, "at": "q = (2/9, 0, 0)", "equivalent_wavevectors": 6, "frequency_cm-1": 29, "speed_km_per_s": 3.1, "lifetime_ps": 20, "percent_of_heat": 2.9}, {"branch": 2, "at": "q = (1/3, 1/9, 1/9)", "equivalent_wavevectors": 24, "frequency_cm-1": 45, "speed_km_per_s": 2.8, "lifetime_ps": 7.4, "percent_of_heat": 2.7}, {"branch": 1, "at": "q = (1/3, 1/9, 1/9)", "equivalent_wavevectors": 24, "frequency_cm-1": 42, "speed_km_per_s": 2.9, "lifetime_ps": 6.8, "percent_of_heat": 2.6}], "heat_capacity_weighted_anharmonic_linewidth_percent_of_frequency": 4.3, "cubic_forces_at_classical_thermal_displacements_percent_of_harmonic": 22, "four_phonon_percent_of_heat_carrying_phonons_scattering": 13, "tunnelling_percent_of_conductivity": 11}, "structure": {"cell": {"a": 8.161}, "sites": [["Ba", "8c", 0.25, 0.25, 0.25], ["Mn", "4a", 0, 0, 0], ["Ir", "4b", 0.5, 0.5, 0.5], ["O", "24e", 0.2622, 0, 0]], "relaxed_in": "r²SCAN+U (U = 1.7 eV on Mn)", "starting_structure": "a calculated one from the Alexandria database"}, "ground_state": {"method": "r²SCAN+U", "program": "dft", "energy_above_hull_meV_per_atom": 21, "magnetic_order": "ferrimagnetic"}, "notes_on_the_results": {"notes": ["The conductivity would be 18% higher without four-phonon scattering, and unchanged in the relaxation-time approximation.", "Our own correction for the longest sound waves, which phono3py's mesh samples poorly, gives 11% of the conductivity.", "The grains' walls are taken to scatter every phonon. The conductivity in grains includes 0.33 W/(m K) of tunnelling, which was calculated again with the walls' scattering added to the modes' widths.", "Tunnelling isn't calculated again for the mean values without four-phonon scattering and with one isotope of each element, but is held at 0.33 W/(m K).", "By the fitted force constants, the lowest optical mode at Γ is 89 cm⁻¹, with 100% of its kinetic energy on O; and the lowest mode of the waves that double the cell, at L, is 78 cm⁻¹, moving the atoms mostly across the wavevector, with 51% of its kinetic energy on Ba, 34% on Ir and 14% on O. A mode can be low because its atoms are heavy, so these shares needn't show which atom is held most loosely.", "At 300 K its phonons are strongly damped. Heat then also shifts their frequencies, which is left out, and can change the value by a third or more.", "A separate calculation of its harmonic spectrum, by frozen waves, found no imaginary mode at its own wavevectors.", "The remaining notes are on the crystal's structure and ground state.", "The crystal has moments on Ir, which has no U, and in our tests on such compounds so narrow a gap in r²SCAN+U was typically a seventh of HSE06's."]}, "run_times": {"this_property": ["Drawing of randomly displaced supercells: 1 s on 4 vCPUs (AMD EPYC).", "r²SCAN+U single point, 56 runs (spin-polarised): from 24 s (40 atoms, 3×3×3 k-mesh) to 2.4 min (50 atoms, 72 k-points) on 16 vCPUs (AMD EPYC), summing to 46 min.", "phono3py and FourPhonon, phonon Boltzmann transport with three-phonon scattering and randomly sampled four-phonon processes, after a fit of force constants to given forces (10 atoms, 729 three-phonon q-points): 61 s on 16 vCPUs (AMD EPYC).", "Together these used 13 vCPU-hours."]}}